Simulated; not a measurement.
{"formula": "Sr2CrSbO6", "space_group": "P2_1/c", "property": "altermagnetism and spin splitting", "method": {"name": "r²SCAN+U (U = 1 eV on Cr)", "program": "dft", "known_error": "Its classing of a given order agreed with a second analysis for all 137 antiferromagnets in our tests, so it is as sure as the calculated order and structure."}, "notes": ["The values leave out spin–orbit coupling.", "The remaining notes are on the crystal's structure and ground state.", "In our tests on oxides, the gap in r²SCAN with a U missed measured ones by 0.5 eV on average, and was about as often too wide as too narrow.", "r²SCAN+U can choose the wrong magnetic order, or give one to a crystal that really has none."], "caution": "The crystal's structure or ground state is in some doubt; see the notes after the results.", "values": {"is_altermagnet": false, "largest_spin_moment_within_a_sphere_μB": 2.43, "best_other_order_less_best_altermagnet_meV_per_magnetic_atom": -1.9}, "measured": ["Measured on Sr2CrSbO6 (P-1): ordered moment 2.368 μB (for Cr, 2 K, neutron powder diffraction)."], "structure": {"cell": {"a": 5.603, "b": 5.566, "c": 9.648, "beta": 125.49}, "sites": [["Sr", "4e", 0.2474, 0.0057, 0.7497], ["Cr", "2a", 0, 0, 0], ["Sb", "2d", 0.5, 0, 0.5], ["O", "4e", 0.2167, 0.2401, 0.4737], ["O", "4e", 0.2342, 0.7422, 0.4738], ["O", "4e", 0.3016, 0.0017, 0.2514]], "relaxed_in": "r²SCAN+U (U = 1 eV on Cr)", "starting_structure": "a calculated one from the Open Quantum Materials Database"}, "ground_state": {"method": "r²SCAN+U", "program": "dft", "energy_above_hull_meV_per_atom": 0, "magnetic_order": "antiferromagnetic"}, "notes_on_the_results": {"notes": ["In the calculated order, spins are opposed in 3/5 of the Cr–Cr pairs at 5.57 Å and in all at 5.60 Å. The real crystal's pattern can be another.", "It isn't an altermagnet, since a translation takes one spin's atoms to the other's, which makes the two spins' bands the same at every k-point. Of the orders that were searched, the best altermagnet lies 1.9 meV per Cr higher. That compares the best order of each sort on the structure and k-points of the search's rougher runs, and so leaves out what each gains by relaxing. The two oppose about the same shares of the near pairs of spins, so a list of orders by those shares may show them as one.", "The remaining notes are on the crystal's structure and ground state.", "In its magnetic order, a distortion strains the crystal by up to 0.2% and shifts atoms by up to 0.05 Å, which is averaged out in the structure that is given."]}}